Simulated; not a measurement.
{"formula": "LaNiTeO6", "space_group": "C2", "property": "band gap and magnetic moments under pressure", "method": {"name": "r²SCAN+U (U = 2.4 eV on Ni), from cells of slightly less and more volume with the shape and atoms relaxed, at 0 K", "program": "dft", "known_error": "In our tests of r²SCAN on nine mostly stiff crystals without moments, the gap's dE/d ln V was on average 1.0 eV from the measured one and its dE/dP 7 meV per GPa, though a soft crystal's error per GPa can be many times that, and those tests say nothing of a magnet's slopes."}, "notes": ["The slopes leave out spin–orbit coupling, which can change them.", "The remaining notes are on the crystal's structure and ground state.", "In our tests on oxides, the gap in r²SCAN with a U missed measured ones by 0.5 eV on average, and was about as often too wide as too narrow.", "r²SCAN+U can choose the wrong magnetic order, or give one to a crystal that really has none."], "caution": "The crystal's structure or ground state is in some doubt; see the notes after the results.", "structure": {"cell": {"a": 5.211, "b": 8.67, "c": 5.25, "beta": 91.53}, "sites": [["La", "2a", 0, 0, 0], ["Ni", "2b", 0, 0.6725, 0.5], ["Te", "2b", 0, 0.336, 0.5], ["O", "4c", 0.1257, 0.509, 0.7034], ["O", "4c", 0.1738, 0.1968, 0.7231], ["O", "4c", 0.1887, 0.8226, 0.6947]], "relaxed_in": "r²SCAN+U (U = 2.4 eV on Ni)", "starting_structure": "a calculated one from the Alexandria database"}, "values": {"gap_slope_with_pressure_meV_per_GPa": 9.7, "gap_slope_with_log_volume_eV": -1.36, "least_direct_gap_slope_with_log_volume_eV": -1.23, "log_moment_slope_with_log_volume": 1.13, "hydrostatic_bulk_modulus_GPa": 139}, "ground_state": {"method": "r²SCAN+U", "program": "dft", "energy_above_hull_meV_per_atom": 0, "band_gap_eV": 0.88, "band_gap_with_spin_orbit_eV": 0.89, "magnetic_order": "ferromagnetic", "kind_of_order_is_decided_in_this_method": false}, "notes_on_the_results": {"notes": ["With 2% less and more volume (steps of 0.02 in ln V), and the shape and atoms relaxed, in the same magnetic order, the pressure changes by +2.91 and −2.65 GPa, which is a bulk modulus of 139 GPa. Each 1% of volume changes a by 0.28%, b by 0.27% and c by 0.45%, and the angles too.", "The r²SCAN+U gap changes by +26 meV when squeezed and by −28 meV when stretched, so dE/d ln V is −1.36 eV and dE/dP is 9.7 meV per GPa.", "The least direct gap changes by +24 meV when squeezed and by −25 meV when stretched, so its dE/d ln V is −1.23 eV and its dE/dP is 8.8 meV per GPa.", "The integral of the spin density's size, which is 0.16 μB per atom, changes by −2.17% when squeezed and by +2.36% when stretched, so d ln m/d ln V is 1.13. The net moment doesn't change.", "The remaining notes are on the crystal's structure and ground state.", "The magnetic order is undecided, since the lowest states are too close to rank with confidence.", "The gap depends on the order: in r²SCAN+U and on the same k-points, another state, with opposed spins and no net moment, has a gap that is 0.11 eV wider."]}, "run_times": {"this_property": ["r²SCAN+U relaxation in a fixed cell, 7 runs (9 atoms, 300 k-points, spin-polarised): from 20 s (1 step) to 48 s (6 steps) on 16 vCPUs (AMD EPYC), summing to 4.3 min.", "r²SCAN+U single point with band energies, 3 runs (9 atoms, 300 k-points, spin-polarised): from 19 s (bands at 79 k-points) to 22 s (bands at 71 k-points) on 16 vCPUs (AMD EPYC), summing to 63 s.", "Together these used 86 vCPU-minutes."]}}